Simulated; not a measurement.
{"formula": "Rb6ReP4", "space_group": "P6_3mc", "property": "Bader charges", "method": {"name": "r²SCAN+rVV10, with Bader's analysis of the density", "program": "our DFT code", "known_error": "In our tests on over 100 crystals, our DFT code's and VASP's mean charges of an element differed by 0.01 e in the median, and by about 0.3 e at most, in perchlorates, where our DFT code's match a calculation with all the electrons."}, "notes": ["Sites are numbered by element in the order of the structure's list, and are given only where an element's atoms differ by 0.05 e or more.", "A Bader charge is not an oxidation state: in a salt it's usually smaller, and in an alloy it also counts how the atoms share the space.", "Our own script averages the atoms' charges, and gives any maximum of the density on a bond between two like atoms of a non-metal or metalloid to those atoms.", "Electrons between the atoms, as in an electride, count as an atom's unless the density has a maximum there.", "The values leave out spin–orbit coupling."], "caution": "The crystal's structure or ground state is in some doubt; see the notes after the results.", "values": {"mean_charges_e": {"Rb": 0.71, "Re": 0.52, "P": -1.15}, "charges_of_unlike_sites_e": {"Rb1": 0.67, "Rb2": 0.74}, "mean_basin_volumes_Å3": {"Rb": 32.3, "Re": 19.7, "P": 40.1}, "electrons_outside_the_atoms_per_formula_unit": 0.14}, "structure": {"cell": {"a": 10.417, "c": 8.138}, "sites": [["Rb", "6c", 0.1414, 0.8586, 0], ["Rb", "6c", 0.4673, 0.5327, 0.312], ["Re", "2b", "1/3", "2/3", 0.7075], ["P", "2b", "1/3", "2/3", 0.9866], ["P", "6c", 0.2147, 0.7853, 0.6175]], "relaxed_in": "r²SCAN+rVV10", "starting_structure": "a calculated one from the Alexandria database"}, "ground_state": {"method": "r²SCAN+rVV10", "program": "our DFT code", "energy_above_hull_meV_per_atom": 0, "magnetic_order": "antiferromagnetic"}, "notes_on_the_results": {"notes": ["The density has maxima away from the nuclei, whose 0.14 electrons per formula unit belong to no atom.", "The basins leave out 2% of the cell, where the density is under 0.001 electrons per bohr³ or belongs to no atom.", "The remaining notes are on the crystal's structure and ground state.", "Each spin is spread over several atoms or lies between them. The spin density's absolute value adds up to 0.54 μB per formula unit, and the moments within atomic spheres, without their signs, to 0.06. The state that counts as parallel spins has a net moment of 0.43 μB per formula unit. DFT often gives a metal weak moments that the real one lacks, so this one's may not be real.", "The ground state's Fermi level lies about 0.3 eV above a gap of about 0.7 eV, with 4 electrons between them for every 44 atoms.", "A further run with spin–orbit coupling ended with markedly other moments than the ground state's, which may or may not be the coupling's doing."]}, "run_times": {"this_property": ["Our DFT code, r²SCAN+rVV10 single point with Bader charges (44 atoms, 108 k-points, spin-polarised): 25 min on 16 vCPUs (Intel Xeon).", "Our DFT code, r²SCAN+rVV10 single point with Bader charges (44 atoms, 108 k-points, spin-polarised): 9.7 min on 32 vCPUs (Intel Xeon).", "Together these used 12 vCPU-hours."]}}